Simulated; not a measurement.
{"formula": "Ba3IrO6", "space_group": "C2/m", "property": "refractive index and optical absorption", "method": {"name": "r²SCAN by independent particles, moved to HSE06's gap, without excitons, local fields, phonons or spin–orbit coupling", "program": "dft", "known_error": "We have no test on magnets, and in our tests on 54 other crystals with direct gaps over 1.2 eV, it missed the refractive index measured below the gap by 3% on average."}, "notes": ["Spin–orbit coupling, which is left out, may change the gap and this spectrum.", "The onsets share the error of HSE06's gap. In our one test on a magnet of a 4d or 5d metal HSE06's gap was about 2 eV wider than the measured one, and in 44 magnetic insulators of 3d metals it missed by 0.7 eV on average.", "The remaining notes are on the crystal's structure and ground state.", "With spin–orbit coupling a gap in r²SCAN is usually too narrow, so it needn't be nearer the real one than the gap without.", "The magnetic orders were compared without spin–orbit coupling, which is strong on Ir, and can change which is lowest.", "r²SCAN can choose the wrong magnetic order, or give one to a crystal that really has none."], "caution": "Some of these results are doubtful; see the notes after them.", "values": {"refractive_index_at_long_wavelengths": 2.27, "electronic_permittivity": 5.14, "refractive_index_at_589_nm": 2.57, "refractive_index_at_589_nm_by_polarisation": {"along b": 2.51, "along c": 2.51, "perpendicular to the bc plane": 2.7}, "birefringence_at_long_wavelengths": 0.07, "birefringence_at_589_nm": 0.188, "abbe_number": null, "onset_of_direct_absorption_at_1_per_μm_eV": 2.33, "onset_above_band_gap_eV": 0.37, "onset_of_direct_absorption_at_10_per_μm_eV": 2.42, "direct_absorption_at_589_nm_per_μm": 0.31, "efficiency_of_an_ideal_solar_cell_0.5_μm_thick_by_direct_absorption_percent": 14.9}, "structure": {"cell": {"a": 10.491, "b": 6.074, "c": 6.325, "beta": 123.43}, "sites": [["Ba", "2a", 0, 0, 0], ["Ba", "4i", 0.2413, 0, 0.727], ["Ir", "2d", 0, 0.5, 0.5], ["O", "4i", 0.2924, 0, 0.2045], ["O", "8j", 0.054, 0.2756, 0.3451]], "relaxed_in": "r²SCAN", "starting_structure": "a calculated one from the Open Quantum Materials Database"}, "ground_state": {"method": "r²SCAN", "program": "dft", "energy_above_hull_meV_per_atom": 0, "magnetic_order": "antiferromagnetic"}, "notes_on_the_results": {"notes": ["Every transition is moved up by 1.17 eV, which makes the least direct gap 2.05 eV, as in HSE06. The band gap in HSE06 is 1.95 eV, and without phonons nothing is absorbed between the two.", "The transition across r²SCAN's least direct gap is forbidden or nearly so: its Kane energy 2|p|²/m is under 0.01 eV. The first transition at that point whose mean Kane energy is 1 eV or more lies 1.59 eV higher.", "The polarisations' onsets lie close together: their spread, from where one reaches 1 per μm to where all do, is 0.06 eV.", "Up to 9 eV, the mean ε₂, smoothed, has peaks of 4.1 at 2.6 eV, 8.5 at 3.8 eV, 1.0 at 5.2 eV and 6.9 at 8.7 eV.", "Light of 589 nm lies above the direct gap, so the index there is the real part of a complex one, which we haven't tested and which can change fast with the wavelength. The mean index rises by 0.5261 from 656 to 486 nm, for an Abbe number of 3.0, which doesn't count, since the crystal absorbs at or near those wavelengths.", "Sunlight (AM1.5G) offers 15.7 mA/cm² above the band gap of 1.95 eV, of which a film 500 nm thick on a mirror, with no reflection at its front, absorbs 9.9. With only the radiative loss of a perfect absorber with that gap, a film's efficiency would be 14.9%. That is as uncertain as the absorption near the edge.", "The shift exceeds the gap that it corrects, so the strength of the absorption near the edge is uncertain. Where that absorption is strong, the index is uncertain too, even at long wavelengths. In a magnet one shift for all transitions is crude, and those within an ion's own shell, which colour many such crystals, are missing. If p, d or f levels of Ir form a band edge, spin–orbit coupling mixes them, which can brighten a weak or forbidden transition, though not one that parity forbids.", "The remaining notes are on the crystal's structure and ground state.", "Without a U, the gap in r²SCAN of a compound with moments on an open d shell can be several times too narrow."]}, "run_times": {"this_property": ["HSE06 single point with band energies (20 atoms, 24 k-points, bands at 4 k-points, spin-polarised): 6.1 min on 16 vCPUs (Intel Xeon).", "r²SCAN single point with independent-particle optics, 2 runs (20 atoms, 108 k-points, spin-polarised): 30 s (1 k-point for the optics, 67 empty bands) and 26 min (108 empty bands) on 16 vCPUs.", "Together these used 8.6 vCPU-hours."]}}